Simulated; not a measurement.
{"formula": "ZrCo3As2", "space_group": "C2/m", "property": "plasma frequency and Fermi velocity", "method": {"name": "r²SCAN", "program": "The DFT code and BoltzTraP2 26.3.1", "known_error": "In our tests on 28 metals, its plasma frequencies missed the measured ones by 13% in the median and were mostly too high, most of all in the magnets Fe and FeSn, at 1.7 and 2.6 times the measured."}, "notes": ["BoltzTraP2 interpolated the bands from 706 irreducible k-points. The sums over the Fermi surface are at 300 K, without spin–orbit coupling. The plasma frequency is Drude's, unscreened. All electrons are taken to have one mean free path λ, which isn't calculated. Correlations that make electrons heavier are left out.", "These are the figures of the magnetic order that is given, and can change much with that order.", "The remaining notes are on the crystal's structure and ground state.", "r²SCAN puts the magnetic metals Cr, Fe and Co too low in energy beside many of their compounds, so one that has been made can seem unstable, most of all where that element is among its competing phases.", "r²SCAN can give a metal moments that are too large, or that the real one lacks, and can choose the wrong order."], "values": {"plasma_frequency_eV": 1.59, "rms_fermi_velocity_1e5_m_per_s": 1.84, "resistivity_times_mean_free_path_1e-16_ohm_m2": 40.3, "lowest_plasma_frequency_eV": 1.15, "highest_plasma_frequency_eV": 2.02, "resistivity_times_mean_free_path_along_best_axis_1e-16_ohm_m2": 27.5, "resistivity_times_mean_free_path_along_worst_axis_1e-16_ohm_m2": 63.9, "spin_polarisation_of_current_percent": -8}, "structure": {"cell": {"a": 15.115, "b": 3.711, "c": 9.149, "beta": 107.61}, "sites": [["Zr", "2a", 0, 0, 0], ["Zr", "4i", 0.1543, 0, 0.6925], ["Co", "2d", 0, 0.5, 0.5], ["Co", "4i", 0.0405, 0, 0.3348], ["Co", "4i", 0.215, 0, 0.39], ["Co", "4i", 0.3194, 0, 0.0322], ["Co", "4i", 0.3835, 0, 0.8017], ["As", "4i", 0.1979, 0, 0.1326], ["As", "4i", 0.3602, 0, 0.5437], ["As", "4i", 0.4595, 0, 0.2145]], "relaxed_in": "r²SCAN", "starting_structure": "a calculated one from the Alexandria database"}, "ground_state": {"method": "r²SCAN", "program": "dft", "energy_above_hull_meV_per_atom": 52, "magnetic_order": "ferrimagnetic"}, "notes_on_the_results": {"notes": ["The plasma frequency is 2.02 eV along b, 1.47 at 2° from a and 1.15 at 2° from the normal to the ab plane, with a root mean square of 1.59.", "The resistivity times λ is 27.5 × 10⁻¹⁶ Ω m² along b, 44.5 at 6° from a and 63.9 at 6° from the normal to the ab plane, with a harmonic mean of 40.3.", "The mean plasma frequency is 1.08 eV for the majority spin and 1.16 eV for the minority spin, which add in squares. In these sums the two spins have 0.25 and 0.14 states per eV and atom, with root-mean-square velocities of 1.57 and 2.23 × 10⁵ m/s. With one relaxation time, the current's spin polarisation is 8%, in favour of the minority spin."]}, "run_times": {"this_property": ["r²SCAN single point with band energies, 6 runs (18 atoms, 432 k-points, spin-polarised): from 2.3 min (bands at 262 k-points) to 6.1 min (bands at 320 k-points) on 16 vCPUs (Intel Xeon), summing to 21 min.", "BoltzTraP2, band interpolation and Boltzmann transport, 3 runs (18 atoms): from 4 s (17 bands, 104 irreducible k-points) to 9 s (18 bands, 706 irreducible k-points) on 4 vCPUs (AMD EPYC), summing to 17 s.", "Together these used 5.6 vCPU-hours."]}}